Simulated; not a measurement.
{"formula": "ScAl3", "space_group": "Pm-3m", "property": "lattice thermal conductivity", "of": {"temperature_K": 600}, "method": {"name": "the phonons' Boltzmann equation with three-phonon, four-phonon and isotope scattering but none by electrons, and wave-like tunnelling between branches, on forces from r²SCAN", "program": "The DFT code, phono3py 4.13 and FourPhonon 1.3, with our own scripts for the force constants", "known_error": "In our test on six metals, against the lattice's part in published calculations that have the electrons' scattering, three came within 15% and three were about 2 to 4 times too high, and four carbides and nitrides that we checked for their high values were 4 to 9 times too high."}, "notes": ["The conductivity is a mean over directions, for the perfect lattice as it is at 0 K, whether or not that survives to this temperature.", "The force constants were fitted to the forces in 72 randomly displaced supercells, without the long-range forces of Born charges, which need a gap.", "In r²SCAN the crystal has no gap, or one of under 0.1 eV. Heat that electrons carry, which is most of a good metal's, is left out, and so is their scattering of phonons. In our test, InAs, InSb and black phosphorus, whose calculated gaps are under 0.1 eV, came within 13% of their measured conductivities. Cu, TiC and θ-TaN came within 15% of the lattice's part in published calculations that have that scattering, but W was 4 times as high. Al was about 2 to 3.5 times as high as published even without it. TiN, HfN, TaC and NbC, which were checked for their high values, were 4 to 9 times as high as published lattice parts.", "The strongest bonds set the cubic forces' share, which says little of a loosely held atom.", "The carriers' medians are weighted by the heat that each mode carries, and that of the free path needn't be the product of the other two. These medians follow whichever modes still carry the heat, so more scattering can raise them.", "Branches are counted from the lowest at each wavevector.", "The phonons' mesh has 3,375 wavevectors, and a listed mode's share of the heat is that of all its equivalent wavevectors together. The modes nearest Γ also stand for the longer waves that the mesh misses, so their shares, and those of the lowest frequencies, depend on the mesh. The four-phonon rates are sampled at random, so the lifetime and share of a mode that is scattered mostly that way can be far off.", "Tunnelling between branches is in the conductivity, and is left out of the shares of the heat and of the medians. Tunnelling isn't calculated again for any figure in grains, with one isotope or without four-phonon scattering.", "The grains' walls are taken to scatter every phonon.", "The heat capacity and the diffusivity too are the vibrations' alone.", "The supercells' electrons are smeared by 0.2 eV, which weakens any anomaly that comes from the Fermi surface.", "Wavevectors q are in the reciprocal axes of the conventional cell."], "caution": "The crystal's structure or ground state is in some doubt; see the notes after the results.", "structure": {"cell": {"a": 4.086}, "sites": [["Sc", "1a", 0, 0, 0], ["Al", "3c", 0, 0.5, 0.5]], "relaxed_in": "r²SCAN", "starting_structure": "a calculated one from the Materials Project"}, "values": {"conductivity_W_per_m_K": 14, "isotopically_pure_conductivity_W_per_m_K": 14, "conductivity_in_100_nm_grains_W_per_m_K": 11, "lattice_thermal_diffusivity_mm2_per_s": 5.8, "isochoric_heat_capacity_MJ_per_m3_K": 2.35, "heat_carriers": {"median_free_path_nm": 13, "median_speed_km_per_s": 3.8, "median_lifetime_ps": 3.8, "percent_of_heat_capacity_that_carries_half_the_heat": 7.3}, "frequency_below_which_heat_is_carried_cm-1": {"50%": 184, "90%": 268}, "percent_of_heat_by_frequency_cm-1": {"0 to 50": 10, "50 to 100": 8, "100 to 150": 13, "150 to 200": 28, "200 to 250": 25, "250 to 300": 11, "over 300": 4}, "percent_of_heat_by_branch": {"1": 18, "2": 16, "3": 30, "4": 7, "5": 10, "6": 6, "7 to 12": 12}, "modes_that_carry_the_most_heat": [{"branch": 3, "at": "q = (1/15, 0, 0)", "equivalent_wavevectors": 6, "frequency_cm-1": 43, "speed_km_per_s": 7.8, "lifetime_ps": 46, "percent_of_heat": 4.2}, {"branch": 1, "at": "q = (1/15, 1/15, 0)", "equivalent_wavevectors": 12, "frequency_cm-1": 38, "speed_km_per_s": 4.8, "lifetime_ps": 36, "percent_of_heat": 2.1}, {"branch": 3, "at": "q = (4/15, 2/15, 1/15)", "equivalent_wavevectors": 48, "frequency_cm-1": 185, "speed_km_per_s": 6.2, "lifetime_ps": 5.0, "percent_of_heat": 1.5}, {"branch": 3, "at": "q = (1/5, 2/15, 1/15)", "equivalent_wavevectors": 48, "frequency_cm-1": 156, "speed_km_per_s": 6.9, "lifetime_ps": 3.9, "percent_of_heat": 1.4}, {"branch": 3, "at": "q = (1/15, 1/15, 0)", "equivalent_wavevectors": 12, "frequency_cm-1": 62, "speed_km_per_s": 7.9, "lifetime_ps": 7.6, "percent_of_heat": 1.2}, {"branch": 3, "at": "q = (2/15, 1/15, 0)", "equivalent_wavevectors": 24, "frequency_cm-1": 96, "speed_km_per_s": 7.6, "lifetime_ps": 4.1, "percent_of_heat": 1.0}, {"branch": 3, "at": "q = (4/15, 1/5, 1/15)", "equivalent_wavevectors": 48, "frequency_cm-1": 203, "speed_km_per_s": 5.7, "lifetime_ps": 3.9, "percent_of_heat": 1.0}, {"branch": 3, "at": "q = (1/5, 1/15, 0)", "equivalent_wavevectors": 24, "frequency_cm-1": 132, "speed_km_per_s": 7.0, "lifetime_ps": 4.8, "percent_of_heat": 0.9}], "heat_capacity_weighted_anharmonic_linewidth_percent_of_frequency": 0.92, "cubic_forces_at_classical_thermal_displacements_percent_of_harmonic": 19, "four_phonon_percent_of_heat_carrying_phonons_scattering": 32, "tunnelling_percent_of_conductivity": 2}, "ground_state": {"method": "r²SCAN", "program": "dft", "energy_above_hull_meV_per_atom": 0, "magnetic_order": "none"}, "notes_on_the_results": {"notes": ["The conductivity would be 91% higher without four-phonon scattering, and 7% lower in the relaxation-time approximation. The rise without four-phonon scattering is more than those collisions' share suggests, partly since it rests on modes with little other scattering, which are sampled coarsely.", "Our own correction for the longest sound waves, which phono3py's mesh samples poorly, gives 4% of the conductivity.", "A separate calculation of its harmonic spectrum, by frozen waves, found no imaginary mode at its own wavevectors.", "The remaining notes are on the crystal's structure and ground state.", "Learned potentials relaxed some other structures of this formula and put them higher, and DFT didn't calculate them, so one may still be lower."]}, "run_times": {"this_property": ["Drawing of randomly displaced supercells: 1 s on 4 vCPUs (AMD EPYC).", "r²SCAN single point, 74 runs: from 4 s (16 atoms, 75 k-points) to 22 s (32 atoms, 80 k-points) on 16 vCPUs (AMD EPYC), summing to 12 min.", "r²SCAN single point, 2 runs (16 atoms, 4×4×4 k-mesh): 11 s each on 4 vCPUs (AMD EPYC).", "phono3py and FourPhonon, phonon Boltzmann transport with three-phonon scattering and randomly sampled four-phonon processes, after a fit of force constants to given forces (4 atoms, 3,375 three-phonon q-points): 1.8 min on 16 vCPUs (AMD EPYC).", "Together these used 3.6 vCPU-hours."]}}